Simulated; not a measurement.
{"material": "amorphous Si₈₄Zr₁₆ oxynitride with 79% N", "family": "silicate glasses and oxynitrides", "design": {"base": "Si", "second": "Zr", "second_percent": 16, "third": null, "third_percent": 0, "fourth": null, "fourth_percent": 0, "nitrogen": 79}, "nominal_atomic_percent": {"N": 46.54, "O": 12.37, "Si": 34.52, "Zr": 6.57}, "method": "One cell of this glass, which learned potentials quenched from the melt and DFT then relaxed. One cell's values scatter about the glass's. Springs kept the hot anions from pairing. So fast a quench leaves more disorder than a real glass has, and the composition may really crystallise or unmix. VASP then calculated the cells in r²SCAN+rVV10 at one k-point, without spin. A cell counts as relaxed if no force is over 0.15 eV/Å. A learned potential proposes how the ions follow a strain or a field, and directions in which it slides are pinned. That can leave one cell's modulus a fifth too high. The moduli are Voigt's averages, an upper bound. Neighbours are counted within 1.32 times the cation's usual distance to its three nearest anions, and their means are over the cations. The mean bond length averages each kind of bond's median. The formation energy is from the elements' crystals and molecules, whose runs had their own cutoff and k-meshes, with no correction. The electrons' responses are plain r²SCAN's. The spectrum is of independent electrons on a finer mesh, with the empty bands raised by HSE06's shift. Tauc's line is fitted where α is 30,000 to 200,000 per cm, and no gap is given where it ends well below the cells' lowest transitions. The index is at 633 nm, from ε∞ in a finite field, with that spectrum's dispersion.", "check_against_measurements": {"summary": "Against measurements on dense films and bulk glasses of oxides and oxynitrides, this method's mean error, and its root-mean-square error in a change, were: density 1% low and 5% (45 cases); Young's modulus 18% low and 21% (29 cases); index 1% high and 3% (34 cases); dielectric constant κ 3% low and 37% (76 cases); Tauc gap 13% low and 23% (31 cases, and 1 with no value). Over amorphous materials of all sorts, they were 1% high and 2% for 50 bond lengths, and 1% high and 13% for 53 coordination numbers. No formation energy or thermal conductivity was compared.", "properties": {"density": {"bar": "met", "least_change_taken_as_resolved": "12%"}, "Young's modulus": {"bar": "missed, with an error in a change of 21% (23% among films), against a bar of 11% and 64% for predicting no change", "least_change_taken_as_resolved": "26%"}, "refractive index": {"bar": "missed, with an error in a change of 4.1% among films, against a bar of 3.5% and 19% for predicting no change", "least_change_taken_as_resolved": "7%"}, "dielectric constant κ": {"bar": "missed, with an error in a change of 37% (45% among films), against a bar of 15% and 90% for predicting no change", "least_change_taken_as_resolved": "57%"}, "Tauc gap": {"bar": "missed, with an error in a change of 23%, against a bar of 9% and 39% for predicting no change", "least_change_taken_as_resolved": "26%"}, "mean bond length": {"bar": "missed, with an error in a change of 2.7% among films, against a bar of 2% and 22% for predicting no change", "least_change_taken_as_resolved": "4%"}, "mean coordination number": {"bar": "missed, with an error in a change of 13% (15% among films), against a bar of 10% and 69% for predicting no change", "least_change_taken_as_resolved": "17%"}}}, "atoms_in_the_cell": {"N": 46, "O": 13, "Si": 35, "Zr": 6}, "density_g_per_cm3": 3.385, "youngs_modulus_gpa": 201.959, "mean_coordination": 4.268, "mean_bond_length_angstrom": 1.812, "formation_energy_ev_per_atom": -1.534, "bulk_modulus_gpa": 140.741, "shear_modulus_gpa": 80.089, "failures": [], "structure_from_the_learned_potential": {"cubic_cell_side_angstrom": 10.557, "positions_angstrom": {"N": [[1.739, 3.174, 2.028], [2.214, 5.652, 0.493], [5.924, 9.865, 10.102], [8.125, 9.43, 8.306], [2.571, 4.377, 6.842], [0.697, 5.924, 3.901], [8.734, 8.115, 2.958], [4.411, 4.866, 9.616], [7.914, 2.496, 6.483], [6.578, 2.235, 3.902], [9.469, 10.482, 5.01], [3.961, 6.57, 2.422], [1.071, 1.886, 7.374], [5.31, 3.54, 1.787], [3.423, 0.606, 8.338], [6.217, 8.322, 1.864], [7.215, 9.349, 5.217], [2.527, 3.061, 9.811], [3.03, 3.866, 4.206], [6.54, 5.834, 3.241], [3.738, 9.424, 1.885], [1.612, 7.748, 1.488], [9.074, 1.185, 2.584], [1.681, 10.188, 6.482], [9.433, 2.772, 4.373], [4.113, 9.66, 5.68], [2.072, 7.308, 6.151], [3.743, 1.506, 2.979], [5.891, 0.988, 6.561], [4.663, 6.25, 6.949], [8.438, 5.126, 5.291], [10.437, 2.001, 0.295], [1.197, 1.531, 4.3], [8.205, 3.947, 2.276], [5.334, 3.766, 5.866], [5.251, 2.201, 9.915], [1.745, 8.638, 4.144], [6.743, 4.887, 0.34], [0.109, 7.16, 9.755], [3.35, 1.81, 5.892], [7.868, 1.761, 0.082], [8.714, 5.181, 9.355], [0.877, 4.643, 8.871], [9.697, 7.633, 5.178], [8.916, 9.776, 0.7], [6.279, 7.09, 9.15]], "O": [[5.661, 8.91, 7.386], [1.567, 10.505, 2.218], [5.822, 0.847, 1.62], [10.355, 3.982, 6.61], [4.138, 7.813, 10.515], [5.346, 7.567, 4.624], [7.341, 6.936, 6.596], [2.783, 1.066, 0.384], [9.925, 6.517, 7.39], [0.759, 10.195, 9.117], [2.916, 6.379, 8.632], [8.182, 7.36, 0.336], [10.19, 5.586, 1.402]], "Si": [[6.565, 8.821, 8.731], [2.954, 6.094, 6.958], [2.551, 8.962, 5.657], [8.193, 2.526, 3.249], [0.867, 7.293, 4.857], [7.459, 6.167, 9.994], [10.061, 1.201, 4.043], [8.85, 6.545, 6.212], [1.717, 1.249, 5.866], [6.635, 4.617, 2.075], [9.038, 3.56, 5.792], [3.12, 0.412, 1.872], [4.264, 0.578, 6.683], [5.668, 8.861, 5.712], [6.373, 2.414, 5.734], [7.962, 8.522, 1.511], [4.795, 6.271, 8.66], [3.647, 3.495, 5.762], [5.351, 2.049, 2.673], [1.097, 3.612, 7.492], [5.04, 8.978, 0.802], [2.383, 2.474, 3.446], [1.692, 0.367, 8.041], [0.699, 6.58, 0.639], [6.338, 0.997, 0.04], [3.162, 7.025, 1.003], [9.169, 0.921, 0.91], [5.484, 7.156, 2.966], [8.747, 8.988, 4.48], [2.579, 4.812, 9.564], [2.062, 8.968, 2.534], [10.197, 5.823, 8.812], [1.5, 2.433, 0.529], [5.353, 3.836, 0.038], [3.636, 1.763, 9.571]], "Zr": [[7.938, 0.246, 6.612], [2.26, 5.118, 2.809], [6.185, 5.665, 5.491], [8.946, 3.658, 0.248], [9.749, 9.03, 9.516], [9.238, 5.995, 3.32]]}}, "structure_relaxed_by_dft": {"cubic_cell_side_angstrom": 10.533, "positions_angstrom": {"N": [[1.753, 3.163, 2.018], [2.212, 5.632, 0.508], [5.912, 9.851, 10.071], [8.123, 9.406, 8.29], [2.554, 4.365, 6.848], [0.686, 5.889, 3.882], [8.72, 8.09, 2.932], [4.405, 4.865, 9.601], [7.884, 2.495, 6.5], [6.571, 2.239, 3.901], [9.444, 10.44, 5.005], [3.967, 6.551, 2.413], [1.069, 1.869, 7.388], [5.301, 3.53, 1.781], [3.431, 0.585, 8.327], [6.21, 8.305, 1.846], [7.179, 9.326, 5.172], [2.546, 3.054, 9.779], [3.016, 3.863, 4.215], [6.551, 5.831, 3.234], [3.721, 9.4, 1.873], [1.598, 7.746, 1.473], [9.077, 1.19, 2.577], [1.658, 10.157, 6.49], [9.417, 2.752, 4.391], [4.086, 9.628, 5.671], [2.052, 7.285, 6.125], [3.743, 1.496, 2.991], [5.866, 0.987, 6.535], [4.641, 6.262, 6.931], [8.414, 5.104, 5.282], [10.424, 2.007, 0.256], [1.192, 1.515, 4.299], [8.195, 3.935, 2.268], [5.314, 3.772, 5.875], [5.263, 2.206, 9.878], [1.721, 8.62, 4.125], [6.739, 4.886, 0.34], [0.131, 7.131, 9.72], [3.332, 1.801, 5.887], [7.86, 1.759, 0.082], [8.676, 5.18, 9.297], [0.869, 4.615, 8.892], [9.66, 7.601, 5.146], [8.909, 9.762, 0.687], [6.248, 7.089, 9.133]], "O": [[5.673, 8.922, 7.357], [1.559, 10.51, 2.199], [5.808, 0.846, 1.613], [10.313, 3.956, 6.642], [4.115, 7.8, 10.479], [5.318, 7.541, 4.609], [7.326, 6.918, 6.6], [2.806, 1.066, 0.378], [9.93, 6.493, 7.352], [0.784, 10.165, 9.151], [2.9, 6.368, 8.615], [8.175, 7.369, 0.301], [10.138, 5.573, 1.382]], "Si": [[6.558, 8.809, 8.712], [2.93, 6.084, 6.944], [2.522, 8.941, 5.643], [8.191, 2.526, 3.246], [0.849, 7.264, 4.834], [7.436, 6.167, 9.956], [10.036, 1.184, 4.044], [8.833, 6.521, 6.193], [1.697, 1.242, 5.868], [6.627, 4.602, 2.073], [9.007, 3.549, 5.799], [3.13, 0.417, 1.867], [4.247, 0.568, 6.674], [5.638, 8.842, 5.685], [6.355, 2.42, 5.728], [7.952, 8.52, 1.495], [4.767, 6.27, 8.649], [3.63, 3.48, 5.769], [5.343, 2.043, 2.677], [1.09, 3.594, 7.508], [5.03, 8.962, 0.789], [2.379, 2.461, 3.45], [1.693, 0.35, 8.048], [0.697, 6.559, 0.639], [6.333, 0.998, 0.034], [3.149, 7.016, 1.006], [9.171, 0.93, 0.906], [5.483, 7.142, 2.947], [8.719, 8.958, 4.452], [2.585, 4.803, 9.551], [2.036, 8.967, 2.518], [10.177, 5.805, 8.782], [1.508, 2.431, 0.513], [5.348, 3.83, 0.037], [3.656, 1.76, 9.541]], "Zr": [[7.894, 0.223, 6.585], [2.269, 5.1, 2.808], [6.16, 5.669, 5.491], [8.916, 3.651, 0.208], [9.745, 8.991, 9.503], [9.2, 5.969, 3.297]]}}, "run_times": ["melt and quench on the learned potential PET-MAD-S 1.6 (with VASP's single points, to correct its pressure), 6 runs (100 to 102 atoms): 4,297 to 7,811 s each on 4 vCPUs (AMD EPYC, Intel Xeon).", "r²SCAN+rVV10 relaxation in VASP, 6 runs (100 to 102 atoms): 246 to 431 s each on 16 vCPUs (AMD EPYC).", "r²SCAN response to a field in VASP, 4 runs (100 to 102 atoms): 638 to 1,951 s each on 16 vCPUs (AMD EPYC, Intel Xeon).", "r²SCAN+rVV10 force constants in VASP, 4 runs (100 to 102 atoms): 340 to 801 s each on 16 vCPUs (AMD EPYC, Intel Xeon).", "r²SCAN+rVV10 elastic constants in VASP, 6 runs (100 to 102 atoms): 484 to 910 s each on 16 vCPUs (AMD EPYC, Intel Xeon).", "HSE06 levels in VASP, 4 runs (100 to 102 atoms): 119 to 232 s each on 16 vCPUs (AMD EPYC, Intel Xeon).", "r²SCAN optical spectrum in VASP, 4 runs (100 to 102 atoms): 371 to 549 s each on 16 vCPUs (Intel Xeon)."]}